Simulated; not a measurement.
{"formula": "La2O3", "space_group": "Ia-3", "property": "refractive index and optical absorption", "method": {"name": "r²SCAN by independent particles, moved to HSE06's gap, without excitons, local fields, phonons or spin–orbit coupling", "program": "dft", "known_error": "In our tests on 54 crystals with direct gaps over 1.2 eV, it missed the refractive index measured below the gap by 3% on average, while Abbe numbers were about a quarter too high, and absorption near the edge was often only half the measured."}, "notes": ["r²SCAN misplaces the f levels of La, so the transitions from or to them are unreliable.", "The remaining notes are on the crystal's structure and ground state.", "The gap in r²SCAN is typically 20 to 30% too narrow, by our tests."], "values": {"refractive_index_at_long_wavelengths": 1.94, "electronic_permittivity": 3.78, "refractive_index_at_589_nm": 1.98, "abbe_number": 36, "onset_of_direct_absorption_at_1_per_μm_eV": 5.24, "onset_above_band_gap_eV": 0.32, "onset_of_direct_absorption_at_10_per_μm_eV": 5.67, "direct_absorption_at_589_nm_per_μm": 0, "efficiency_of_an_ideal_solar_cell_0.5_μm_thick_by_direct_absorption_percent": 0.0}, "measured": ["Measured on La2O3 (P-3m1): electronic permittivity 4 (from refractive index squared).", "Measured on La2O3 (P-3m1): refractive index 2.03 (at 589 nm).", "Measured on La2O3 (phase not stated): refractive index 1.88 (at 525 nm, approximate, for 500-550 nm)."], "structure": {"cell": {"a": 11.38}, "sites": [["La", "8a", 0, 0, 0], ["La", "24d", 0.2789, 0, 0.25], ["O", "48e", 0.102, 0.1392, 0.6285]], "relaxed_in": "r²SCAN", "starting_structure": "a calculated one from the Materials Project"}, "ground_state": {"method": "r²SCAN", "program": "dft", "energy_above_hull_meV_per_atom": 0, "magnetic_order": "none"}, "notes_on_the_results": {"notes": ["Every transition is moved up by 1.04 eV, which makes the least direct gap 5.09 eV, as in HSE06. The band gap in HSE06 is 4.92 eV, and without phonons nothing is absorbed between the two.", "The transition across r²SCAN's least direct gap, at Γ, is weak: its Kane energy 2|p|²/m is 0.21 eV, as a mean over polarisations. That is summed over the 3 transitions within about 0.03 eV of the lowest. The first transition at that point whose mean Kane energy is 1 eV or more lies 0.90 eV higher.", "Up to 12 eV, the mean ε₂, smoothed, has peaks of 5.7 at 7.4 eV and 6.0 at 10.3 eV.", "The onsets share the error of HSE06's gap. In our tests on crystals other than halides to which it gave 4 to 6 eV, HSE06 missed 14 measured band gaps by 0.4 eV on average, nearly always too narrow, and 28 edges of absorption by as much, either way."]}, "run_times": {"this_property": ["HSE06 single point with band energies (40 atoms, 2×2×2 k-mesh, bands at 1 k-point): 2.0 min on 16 vCPUs (AMD EPYC).", "r²SCAN single point with independent-particle optics (40 atoms, 3×3×3 k-mesh, 336 empty bands): 3.6 min on 16 vCPUs (AMD EPYC).", "r²SCAN single point with independent-particle optics (40 atoms, 3×3×3 k-mesh, 1 k-point for the optics, 270 empty bands): 37 s on 4 vCPUs (AMD EPYC).", "Together these used 93 vCPU-minutes."]}}